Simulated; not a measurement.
{"formula": "Na6CuF12", "space_group": "R-3", "property": "refractive index and optical absorption", "method": {"name": "r²SCAN by independent particles, moved to HSE06's gap, without excitons, local fields, phonons or spin–orbit coupling", "program": "dft", "known_error": "We have no test on magnets, and in our tests on 54 other crystals with direct gaps over 1.2 eV, it missed the refractive index measured below the gap by 3% on average."}, "notes": ["HSE06 can hold up moments and open a false gap in a compound of more than divalent copper that is really a metal.", "The onsets share the error of HSE06's gap. In our tests on 44 magnetic insulators of 3d metals, HSE06 missed the measured gap, mostly an edge of absorption, by 0.7 eV on average, and was usually too wide.", "Coordinates of k are in the reciprocal axes of the conventional cell.", "The remaining notes are on the crystal's structure and ground state.", "r²SCAN can choose the wrong magnetic order, or give one to a crystal that really has none."], "caution": "Some of these results are doubtful; see the notes after them.", "structure": {"cell": {"a": 9.657, "c": 9.153}, "sites": [["Na", "18f", 0.0563, 0.4745, 0.3252], ["Cu", "3a", 0, 0, 0], ["F", "18f", 0.042, 0.1823, 0.8889], ["F", "18f", 0.0802, 0.2501, 0.3943]], "relaxed_in": "r²SCAN", "starting_structure": "a calculated one from the Alexandria database"}, "values": {"refractive_index_at_long_wavelengths": 1.5, "electronic_permittivity": 2.25, "refractive_index_at_589_nm": 1.55, "refractive_index_at_589_nm_by_polarisation": {"across c": 1.55, "along c": 1.53}, "birefringence_at_long_wavelengths": 0.017, "birefringence_at_589_nm": 0.017, "abbe_number": 14, "onset_of_direct_absorption_at_1_per_μm_eV": 3.29, "onset_above_band_gap_eV": 0.6, "onset_of_direct_absorption_at_10_per_μm_eV": 4.21, "direct_absorption_at_589_nm_per_μm": 0, "efficiency_of_an_ideal_solar_cell_0.5_μm_thick_by_direct_absorption_percent": 1.7}, "ground_state": {"method": "r²SCAN", "program": "dft", "energy_above_hull_meV_per_atom": 31, "magnetic_order": "ferromagnetic"}, "notes_on_the_results": {"notes": ["Every transition is moved up by 1.86 eV, which makes the least direct gap 3.09 eV, as in HSE06. The band gap in HSE06 is 2.69 eV, and without a phonon or the flip of a spin nothing is absorbed between the two.", "The transition across r²SCAN's least direct gap, at the zone-boundary point k = (0, 1, 0.5), is forbidden or nearly so: its Kane energy 2|p|²/m is under 0.01 eV. No transition at that point up to 3.0 eV higher has a mean Kane energy of 1 eV.", "The polarisations' onsets lie close together: their spread, from where one reaches 1 per μm to where all do, is 0.05 eV.", "Up to 10 eV, the mean ε₂, smoothed by 0.1 eV, has peaks of 4.4 at 5.2 eV and 1.3 at 6.6 eV.", "Sunlight (AM1.5G) offers 4.1 mA/cm² above the band gap of 2.69 eV, of which a film 500 nm thick on a mirror, with no reflection at its front, absorbs 0.8 by direct transitions. With only the radiative loss of a perfect absorber with that gap, a film's efficiency would be 1.7%. That is as uncertain as the absorption near the edge.", "The shift exceeds the gap that it corrects, so the strength of the absorption near the edge is uncertain. Where that absorption is strong, the index is uncertain too, even at long wavelengths. In a magnet one shift for all transitions is crude, and those within an ion's own shell, which colour many such crystals, are missing.", "The remaining notes are on the crystal's structure and ground state.", "The gap depends on the magnetic order: on the k-points of the final runs in r²SCAN, an order with opposed spins at +15.7 meV per Cu has a gap about 0.4 eV wider than the given order's.", "Without a U, the gap in r²SCAN of a compound with moments on an open d shell can be several times too narrow."]}, "run_times": {"this_property": ["HSE06 single point with band energies (19 atoms, 54 k-points, bands at 3 k-points, spin-polarised): 1.8 min on 16 vCPUs (Intel Xeon).", "r²SCAN single point with independent-particle optics (19 atoms, 160 k-points, 136 bands, k·p interpolation between the k-points, spin-polarised): 47 s on 16 vCPUs (Intel Xeon).", "r²SCAN single point with independent-particle optics (19 atoms, 160 k-points, 1 k-point for the optics, 25 empty bands, spin-polarised): 40 s on 16 vCPUs (Intel Xeon).", "Together these used 51 vCPU-minutes."]}}